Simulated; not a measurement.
{"material": "amorphous BDyO₃ on GaN", "family": "amorphous insulators on GaN and silicon carbide", "design": {"channel": "GaN", "host": "Dy", "guest": "B", "share": 0.5, "nitrogen": 0}, "what": "one cell of amorphous BDyO₃", "formula": "Dy22B22O66", "method": "Quenched from the melt with the learned potential PET-MAD, which also gave the vibrations, and relaxed with its cell in r²SCAN (our DFT code). The gap with vibrations is from one snapshot, so its difference from the gap at rest is noisy. A gap is at Γ. It passes over one filled level for every 20 anions, and up to as many empty ones that are spread over fewer than ten atoms. The optical permittivity is from r²SCAN in VASP.", "check_against_measurements": {"summary": "Barriers for holes were compared with 18 photoemission values from three groups, mostly of simple oxides on GaN. A change of insulator within one group's values was 0.63 eV off, against 1.03 eV for predicting no change, but among the metal oxides alone it was hardly better than predicting no change. Barriers for electrons failed the same check (1.6 eV off, no better than no change), and oxynitrides, the interface's own dipole and the other properties are unchecked.", "properties": {"barrier for holes": {"bar": "missed, with an error in a change of 0.63 eV, where 0.5 was allowed and predicting no change gives 1.03", "least_change_taken_as_resolved": "0.65 eV"}}, "failed": {"barrier for electrons": "an error in a change of 1.63 eV, against a bar of 0.50 and 1.60 for predicting no change"}}, "known_limit": "Against 12 measured cases on GaN and SiC, ten of this method's conduction edges were within about 0.8 eV, as often high as low. MgO's was about 3 eV too low, and that of an oxide of Al and Ti 1.5 eV too high. So a change in the barrier for electrons between insulators was no better than predicting none. Where our DFT code holds a lanthanide's 4f shell in the core, it uses pslibrary's PAW files with an added f projector. That projector was set by agreement with VASP, so a repeat in VASP isn't wholly independent.", "caveats": ["The learned potential treated Dy as Y. DFT has Dy with its 4f shell in the core, so the edges leave out any 4f levels.", "By our own rule, a cell is partly crystallised if its cations' strongest Bragg peak is over half a perfect crystal's. Glassy ones have 0.15 to 0.4 of it, and some lie between.", "The hybrid's gaps of these glasses can miss those of real films by about 2 eV either way. Silica's is 9.9 eV against a measured 8.9 (Afanas'ev and Stesmans, 2000), and MgO's barriers on GaN are 2.3 eV for holes and 0.1 for electrons, against a measured 1.2 and 2.8 (Supardan and colleagues, 2019)."], "quench_ps": 14.4, "partly_crystallised": false, "density_g_cm3": 5.59, "optical_permittivity_zz": 3.034, "gap_ev": {"r2scan": 4.694, "hse06": 5.768, "dielectric_dependent_pbe0": 7.251, "dielectric_dependent_pbe0_with_vibrations": 6.984}, "cations": {"B": {"anions_around": 3.0, "median_bond_angstrom": 1.376}, "Dy": {"anions_around": 6.636, "median_bond_angstrom": 2.308}}, "largest_force_left_ev_angstrom": 0.035, "structure_from_learned_potential": {"lattice_angstrom": [[11.336, 0.0, 0.0], [0.0, 11.336, 0.0], [0.0, 0.0, 11.336]], "sites_fractional": [["O", 0.7072, 0.8059, 0.4389], ["O", 0.2829, 0.497, 0.4337], ["O", 0.4203, 0.4162, 0.1246], ["Dy", 0.2822, 0.5123, 0.2391], ["O", 0.055, 0.0952, 0.4801], ["B", 0.9582, 0.0497, 0.4337], ["O", 0.6149, 0.898, 0.086], ["O", 0.0651, 0.4646, 0.7681], ["O", 0.5836, 0.3176, 0.2164], ["Dy", 0.6538, 0.9912, 0.4477], ["O", 0.184, 0.6425, 0.7575], ["B", 0.0311, 0.4393, 0.0856], ["O", 0.396, 0.9181, 0.8348], ["O", 0.5373, 0.8672, 0.2834], ["B", 0.1913, 0.1126, 0.0428], ["O", 0.4232, 0.7153, 0.4348], ["B", 0.5747, 0.1851, 0.2156], ["Dy", 0.0099, 0.1158, 0.805], ["B", 0.9061, 0.6228, 0.6555], ["B", 0.4415, 0.0955, 0.6016], ["B", 0.8304, 0.9322, 0.6784], ["O", 0.8701, 0.9331, 0.7939], ["O", 0.4327, 0.7003, 0.7116], ["B", 0.7159, 0.6083, 0.0698], ["O", 0.9628, 0.865, 0.0357], ["O", 0.4189, 0.6328, 0.9788], ["O", 0.4258, 0.356, 0.5069], ["O", 0.4828, 0.1296, 0.1494], ["O", 0.9062, 0.8879, 0.5969], ["O", 0.6342, 0.7194, 0.7593], ["O", 0.7271, 0.6159, 0.1906], ["B", 0.0701, 0.8167, 0.0297], ["O", 0.4892, 0.9918, 0.5589], ["O", 0.3793, 0.822, 0.0634], ["O", 0.7035, 0.2156, 0.5543], ["O", 0.4211, 0.6592, 0.1886], ["Dy", 0.4685, 0.9996, 0.9934], ["Dy", 0.0495, 0.8002, 0.723], ["Dy", 0.7483, 0.5655, 0.8329], ["O", 0.8374, 0.0302, 0.0995], ["Dy", 0.8963, 0.7806, 0.4378], ["O", 0.8773, 0.1702, 0.6594], ["O", 0.2106, 0.0848, 0.1584], ["O", 0.1932, 0.2178, 0.797], ["O", 0.1894, 0.8018, 0.5719], ["Dy", 0.4965, 0.4333, 0.9429], ["O", 0.6339, 0.3058, 0.8869], ["B", 0.5012, 0.4074, 0.2122], ["Dy", 0.7799, 0.8926, 0.9647], ["O", 0.9571, 0.9559, 0.3542], ["O", 0.8098, 0.5466, 0.628], ["O", 0.3108, 0.323, 0.3313], ["O", 0.5485, 0.5315, 0.7797], ["Dy", 0.3481, 0.1354, 0.297], ["B", 0.0049, 0.4446, 0.871], ["O", 0.3627, 0.3111, 0.8698], ["Dy", 0.3434, 0.8167, 0.2921], ["B", 0.1676, 0.5239, 0.7381], ["B", 0.8157, 0.1677, 0.5587], ["O", 0.128, 0.7882, 0.9317], ["O", 0.6747, 0.5042, 0.0173], ["O", 0.4929, 0.1594, 0.6896], ["Dy", 0.7818, 0.301, 0.0073], ["Dy", 0.5899, 0.6658, 0.3554], ["O", 0.7191, 0.9734, 0.6465], ["Dy", 0.3381, 0.2973, 0.6743], ["O", 0.8398, 0.168, 0.8947], ["O", 0.9544, 0.1897, 0.2468], ["O", 0.2806, 0.9765, 0.3664], ["Dy", 0.6062, 0.3364, 0.426], ["B", 0.7582, 0.549, 0.5165], ["O", 0.7073, 0.9778, 0.2533], ["O", 0.8305, 0.3487, 0.3418], ["B", 0.2761, 0.2275, 0.8827], ["O", 0.1124, 0.9804, 0.7248], ["O", 0.0815, 0.1011, 0.9977], ["O", 0.5587, 0.1536, 0.3428], ["B", 0.7496, 0.0594, 0.1705], ["B", 0.6148, 0.9089, 0.2041], ["Dy", 0.3099, 0.7553, 0.8721], ["B", 0.3406, 0.3915, 0.4276], ["B", 0.4131, 0.7041, 0.0775], ["B", 0.0984, 0.7308, 0.237], ["O", 0.8868, 0.4272, 0.8734], ["O", 0.6233, 0.9979, 0.8723], ["O", 0.3338, 0.1342, 0.5579], ["Dy", 0.2987, 0.6481, 0.5656], ["B", 0.5363, 0.6468, 0.7482], ["O", 0.7545, 0.6933, 0.9921], ["O", 0.6948, 0.1649, 0.162], ["Dy", 0.8944, 0.5341, 0.2571], ["O", 0.2522, 0.4699, 0.6725], ["O", 0.0752, 0.4384, 0.9726], ["O", 0.9848, 0.7072, 0.2669], ["O", 0.6456, 0.5155, 0.5002], ["B", 0.8917, 0.266, 0.2961], ["Dy", 0.1973, 0.99, 0.5487], ["O", 0.9038, 0.6644, 0.7683], ["O", 0.8193, 0.5916, 0.4217], ["O", 0.0945, 0.4831, 0.1781], ["Dy", 0.0176, 0.01, 0.1716], ["O", 0.5066, 0.4801, 0.3077], ["O", 0.9833, 0.6629, 0.576], ["Dy", 0.6927, 0.1614, 0.7678], ["Dy", 0.5465, 0.8917, 0.7224], ["O", 0.127, 0.8123, 0.1456], ["O", 0.2894, 0.1477, 0.9764], ["O", 0.9159, 0.4087, 0.1099], ["O", 0.8435, 0.099, 0.4577], ["O", 0.1926, 0.6852, 0.2939]]}, "structure_after_r2scan": {"lattice_angstrom": [[11.117, 0.033, 0.025], [0.033, 11.327, 0.003], [0.025, 0.003, 11.485]], "sites_fractional": [["O", 0.7139, 0.8003, 0.4375], ["O", 0.2812, 0.4991, 0.4394], ["O", 0.4189, 0.4175, 0.125], ["Dy", 0.2884, 0.5174, 0.2472], ["O", 0.0545, 0.0988, 0.4706], ["B", 0.957, 0.0481, 0.4286], ["O", 0.6152, 0.8976, 0.0864], ["O", 0.0694, 0.4717, 0.7761], ["O", 0.5826, 0.3162, 0.2186], ["Dy", 0.6535, 0.9843, 0.4433], ["O", 0.1894, 0.6479, 0.756], ["B", 0.0371, 0.4382, 0.0891], ["O", 0.3906, 0.9245, 0.8405], ["O", 0.5448, 0.8656, 0.2849], ["B", 0.1869, 0.1067, 0.0406], ["O", 0.4239, 0.7134, 0.4314], ["B", 0.5738, 0.1841, 0.215], ["Dy", 0.0122, 0.1142, 0.8026], ["B", 0.9027, 0.6259, 0.6618], ["B", 0.4386, 0.0918, 0.5994], ["B", 0.8311, 0.9348, 0.676], ["O", 0.871, 0.9376, 0.7906], ["O", 0.4348, 0.7133, 0.7117], ["B", 0.7144, 0.6022, 0.0745], ["O", 0.9525, 0.8521, 0.0374], ["O", 0.4149, 0.6344, 0.982], ["O", 0.4258, 0.355, 0.5097], ["O", 0.4787, 0.1314, 0.1493], ["O", 0.9081, 0.8884, 0.5957], ["O", 0.6338, 0.7345, 0.7792], ["O", 0.7275, 0.6086, 0.1938], ["B", 0.0644, 0.8103, 0.026], ["O", 0.4845, 0.9875, 0.5547], ["O", 0.3797, 0.8246, 0.0655], ["O", 0.7034, 0.2198, 0.5544], ["O", 0.4293, 0.6624, 0.1886], ["Dy", 0.4669, 0.0016, 0.9964], ["Dy", 0.0508, 0.8025, 0.721], ["Dy", 0.7461, 0.5656, 0.8385], ["O", 0.8332, 0.0286, 0.0842], ["Dy", 0.9057, 0.7752, 0.4411], ["O", 0.8796, 0.1661, 0.655], ["O", 0.2041, 0.0816, 0.1559], ["O", 0.1914, 0.2193, 0.8001], ["O", 0.185, 0.8008, 0.5638], ["Dy", 0.4923, 0.4372, 0.9436], ["O", 0.6355, 0.3153, 0.8805], ["B", 0.5006, 0.4072, 0.2119], ["Dy", 0.774, 0.884, 0.9569], ["O", 0.9591, 0.9519, 0.3531], ["O", 0.8033, 0.5524, 0.6326], ["O", 0.3083, 0.3257, 0.3363], ["O", 0.5472, 0.5441, 0.7861], ["Dy", 0.3412, 0.1401, 0.2909], ["B", 0.0103, 0.449, 0.8781], ["O", 0.3669, 0.3066, 0.8699], ["Dy", 0.3472, 0.8193, 0.293], ["B", 0.1728, 0.5285, 0.7411], ["B", 0.8148, 0.1658, 0.5569], ["O", 0.1225, 0.7913, 0.9262], ["O", 0.6725, 0.4989, 0.0222], ["O", 0.4934, 0.149, 0.6895], ["Dy", 0.7821, 0.3031, 0.0061], ["Dy", 0.5931, 0.6618, 0.353], ["O", 0.7173, 0.9751, 0.6446], ["Dy", 0.3392, 0.295, 0.6769], ["O", 0.8431, 0.177, 0.889], ["O", 0.9456, 0.1793, 0.241], ["O", 0.2849, 0.9802, 0.3648], ["Dy", 0.606, 0.3331, 0.4235], ["B", 0.7616, 0.5473, 0.5179], ["O", 0.7138, 0.9783, 0.2482], ["O", 0.8263, 0.3427, 0.338], ["B", 0.2761, 0.2264, 0.8843], ["O", 0.1184, 0.981, 0.7187], ["O", 0.0781, 0.0875, 0.993], ["O", 0.5594, 0.1498, 0.3393], ["B", 0.7495, 0.0584, 0.1609], ["B", 0.6202, 0.9076, 0.2031], ["Dy", 0.3094, 0.7596, 0.8755], ["B", 0.3384, 0.3923, 0.4325], ["B", 0.4143, 0.7066, 0.0793], ["B", 0.098, 0.7295, 0.2327], ["O", 0.8898, 0.4335, 0.8818], ["O", 0.6226, 0.0048, 0.8745], ["O", 0.3293, 0.1352, 0.5612], ["Dy", 0.3015, 0.6501, 0.5676], ["B", 0.5372, 0.6608, 0.7574], ["O", 0.7513, 0.6875, 0.9978], ["O", 0.6932, 0.1642, 0.156], ["Dy", 0.8978, 0.5291, 0.2588], ["O", 0.2584, 0.472, 0.6768], ["O", 0.083, 0.4403, 0.9773], ["O", 0.9832, 0.7055, 0.2648], ["O", 0.6483, 0.5139, 0.4944], ["B", 0.8854, 0.2585, 0.2906], ["Dy", 0.1949, 0.9899, 0.5412], ["O", 0.8987, 0.6702, 0.7721], ["O", 0.8322, 0.5838, 0.427], ["O", 0.0991, 0.4849, 0.1805], ["Dy", 0.0108, 0.9998, 0.1663], ["O", 0.5024, 0.4794, 0.3071], ["O", 0.9853, 0.6611, 0.5846], ["Dy", 0.6952, 0.1651, 0.7665], ["Dy", 0.5423, 0.9039, 0.7256], ["O", 0.1262, 0.8053, 0.1377], ["O", 0.2868, 0.1482, 0.9783], ["O", 0.9214, 0.4024, 0.1126], ["O", 0.8394, 0.0946, 0.4567], ["O", 0.1946, 0.6899, 0.2926]]}, "run_times": ["r²SCAN and HSE06 on the channel's crystal in our DFT code (4 atoms): 11 s on 16 vCPUs (Intel Xeon).", "melt, quench and vibrations of the glass with PET-MAD, 6 runs (110 atoms): 1,950 to 2,442 s each on 4 vCPUs (AMD EPYC).", "r²SCAN relaxation of the glass in our DFT code, 6 runs (110 atoms): 220 to 548 s each on 16 vCPUs (Intel Xeon).", "levels of the glass in our DFT code, once with HSE06 and twice with dielectric-dependent PBE0, 6 runs (110 atoms): 208 to 405 s each on 16 vCPUs (AMD EPYC, Intel Xeon).", "melt and quench of the insulator on the channel with PET-MAD, 10 runs (292 atoms): 852 to 3,991 s each on 16 vCPUs (AMD EPYC, Intel Xeon).", "r²SCAN relaxation of the stack in our DFT code, 10 runs (382 atoms): 375 to 1,907 s each on 16 vCPUs (AMD EPYC, Intel Xeon)."]}